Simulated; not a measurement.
{"formula": "Na4B2O5", "space_group": "C2/c", "property": "pair of antisites", "of": {"defect": "B and Na on each other's sites", "ends_as": "another defect, in which an exchanged atom lies far from the site that it was given", "charge": 0}, "method": {"name": "r²SCAN supercell, relaxed in a fixed cell", "program": "dft", "known_error": "It wasn't checked against measurement; in our tests larger cells changed it by up to 0.52 eV, and may change it by more where the two atoms aren't neighbours or leave their sites."}, "notes": ["Two nearby atoms of unlike elements, from among B and Na, were exchanged in a supercell of 88 atoms that repeats every 10.1 Å, and all atoms were relaxed in the fixed cell.", "Only the neutral defect was calculated, though in a crystal with a gap a charged one may cost less.", "An element's sites are numbered in the order in which the structure lists them.", "The remaining notes are on the crystal's structure and ground state.", "The gap in r²SCAN is typically 20 to 30% too narrow, by our tests."], "caution": "Some of these results are doubtful; see the notes after them.", "structure": {"cell": {"a": 10.605, "b": 7.965, "c": 6.213, "beta": 110.46}, "sites": [["Na", "8f", 0.133, 0.0368, 0.4226], ["Na", "8f", 0.1417, 0.3267, 0.7734], ["B", "8f", 0.0914, 0.3377, 0.1669], ["O", "4e", 0, 0.4279, 0.25], ["O", "8f", 0.0452, 0.197, 0.0397], ["O", "8f", 0.2167, 0.4021, 0.2152]], "relaxed_in": "r²SCAN", "starting_structure": "a measured one from the Crystallography Open Database"}, "values": {"energy_to_exchange_two_nearby_atoms_eV": 3.22}, "ground_state": {"method": "r²SCAN", "program": "dft", "energy_above_hull_meV_per_atom": 0, "magnetic_order": "none"}, "notes_on_the_results": {"notes": ["The cheapest pair is B–Na2 (2.68 Å), whose exchange takes 3.22 eV.", "The exchanged Na ends 0.7 Å and the exchanged B ends 1.4 Å from the site that it was given, so the energy is that of what the swap turns into, and not of a plain pair of antisites. The distances that shorten by 0.4 Å or more, to under 3.6 Å, are 1 B–O from 2.65 to 1.35 Å, 1 B–O from 2.46 to 1.35 Å, 1 Na–O from 3.06 to 2.27 Å, 1 B–O from 2.35 to 1.49 Å, 2 B–Na from 3.02 to 2.53 Å, 1 B–Na from 3.19 to 2.65 Å and 27 more, which may include new bonds. In all, 1 B, 2 Na and 4 O move by 0.6 to 1.4 Å.", "The crystal's gap in r²SCAN is 4.55 eV, and the swap leaves 2.0 electrons in it, about 0.5 eV above the valence band.", "One Na lies 6.1 Å away, about as far as the supercell reaches, yet its bond to one O, which is 5.4 Å from the defect, goes from 2.65 to 2.79 Å. So the distortion may be that of the defect and its copies together, and a lone one's may differ. A learned potential (PET-OMat) gave DFT its first guesses, and found no other low minimum by pushing the atoms around this pair, leaving aside any in which it goes back. Also relaxed: B–Na2 (2.76 Å), 0.83 eV higher. Further pairs were relaxed only with that potential, which puts B–Na2 (3.02 Å), B–Na2 (2.98 Å) and B–Na1 (2.82 Å) higher, though it can misrank them."]}, "run_times": {"this_property": ["The learned potential PET-OMat, relaxations of a supercell with an antisite pair (88 atoms, 5 defect positions): 2.6 min on 16 vCPUs (AMD EPYC).", "r²SCAN relaxation in a fixed cell, 3 runs (88 atoms, 8 k-points): from 37 s (6 steps) to 45 s (7 steps) on 16 vCPUs (Intel Xeon), summing to 2.0 min.", "r²SCAN single point, 5 runs (88 atoms): from 36 s (8 k-points, spin-polarised) to 50 s (18 k-points) on 16 vCPUs (Intel Xeon), summing to 3.6 min.", "r²SCAN single point, 2 runs (22 atoms): 14 s (72 k-points) and 15 s (32 k-points) on 4 vCPUs (Intel Xeon).", "Together these used 2.2 vCPU-hours.", "Its runs, timed or not, include those on the perfect crystal."]}}